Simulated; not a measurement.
{"formula": "SrCaF4", "space_group": "R-3m", "property": "electronic permittivity and Born charges", "method": {"name": "HSE06 perturbation theory, with the ions held, on the structure from r²SCAN", "program": "dft", "known_error": "In our tests of HSE06 on 19 crystals without moments, the electronic permittivity was typically 2% from the measured one, and at worst 35% too low."}, "notes": ["The indices and the reflectance, at normal incidence, hold well below the gap and above the vibrations, and the polarisability is by Clausius and Mossotti's relation. A single permittivity is a mean over directions, and the single index and the reflectance follow from the mean electronic permittivity. The principal indices are listed lowest first, and the birefringence is their spread.", "Tensors have x along a and y in the plane of a and b, and a Born tensor is that of the atom at its site's listed position, with a row for each direction of the field. An element's sites are numbered in the structure's order.", "The structure's stability wasn't tested in HSE06.", "The remaining notes are on the crystal's structure and ground state.", "The gap of a halide in r²SCAN is typically 25 to 35% too narrow, by our tests."], "values": {"electronic_permittivity": 2.11, "refractive_index": 1.45, "principal_refractive_indices": [1.453, 1.453, 1.454], "birefringence": 0.002, "reflectance_below_the_gap": 0.034, "electronic_polarisability_Å3_per_formula_unit": 5.73, "electronic_permittivity_tensor": [[2.11, 0, 0], [0, 2.11, 0], [0, 0, 2.11]], "born_charges_e": [{"site": "Sr", "mean": 2.4, "tensor": [[2.39, 0, 0], [0, 2.39, 0], [0, 0, 2.4]]}, {"site": "Ca", "mean": 2.34, "tensor": [[2.33, 0, 0], [0, 2.33, 0], [0, 0, 2.35]]}, {"site": "F1", "mean": -1.17, "tensor": [[-1.17, 0, 0], [0, -1.17, 0], [0, 0, -1.19]]}, {"site": "F2", "mean": -1.19}]}, "structure": {"cell": {"a": 3.979, "c": 19.408}, "sites": [["Sr", "3a", 0, 0, 0], ["Ca", "3b", 0, 0, 0.5], ["F", "6c", 0, 0, 0.1292], ["F", "6c", 0, 0, 0.3794]], "relaxed_in": "r²SCAN", "starting_structure": "a calculated one from the Alexandria database"}, "ground_state": {"method": "r²SCAN", "program": "dft", "energy_above_hull_meV_per_atom": 15, "magnetic_order": "none"}, "run_times": {"this_property": ["HSE06 single point (6 atoms, 32 k-points): 6 s on 16 vCPUs (Intel Xeon).", "HSE06 DFPT permittivity and Born charges with their ground state (6 atoms, 32 k-points, further k-points of its own for the field's response): 28 s on 16 vCPUs (Intel Xeon).", "Together these used 9.1 vCPU-minutes."]}}